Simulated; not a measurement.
{"step": "Si–O + HCl → Si–Cl + H–O", "site": "one of the stack's own Si–O bonds", "place": "0.6 Å into the amorphous SiO₂ from interface 1, orthorhombic Hf₀.₅Zr₀.₅O₂(100) under amorphous SiO₂", "stack": "orthorhombic Hf₀.₅Zr₀.₅O₂(100) on amorphous SiO₂", "series": ["the reactions of one bond (at Si159–O196, one of the stack's own Si–O bonds) in a stack of orthorhombic Hf₀.₅Zr₀.₅O₂(100) on amorphous SiO₂, by the reagent"], "model": "The clean cell has 261 atoms and is 11.3 × 11.3 Å in the plane. It repeats 13 Å of orthorhombic Hf₀.₅Zr₀.₅O₂ and 13 Å of amorphous SiO₂, with no vacuum. The periodic stack has 13 Å of orthorhombic Hf₀.₅Zr₀.₅O₂(100), at its own lattice, and 13 Å of amorphous SiO₂, with two abrupt interfaces and no hydrogen. The crystal's longest axis is normal to the interfaces, so it is polarised along them, and not across them. The glass was melted and quenched between the crystal's faces, with springs to keep the crystal whole, on the learned potential NEP89, and then annealed on the learned potential PET-MAD, while a restraint kept the layers from polarising along the normal. This one was chosen from 8 that r²SCAN relaxed, by their energies, gaps, built-in fields and odd coordinations. It was made with Hf, of which Zr then replaced half, in an ordered pattern. r²SCAN aged it by keeping whichever of 252 local disturbances lowered it, and relaxed its atoms and its period. It is one model of many possible local structures.", "method": "Plane-wave PAW DFT in our DFT code, with waves that fade out about a cutoff of 510 eV and end at 561, the one k-point (¼, ¼, ¼) and 0.01 eV of Gaussian smearing. A model of springs sketched routes for this step, with its possible partners and the sides from which they meet. PET-MAD and another learned potential followed those, and proposed 3 routes. The meta-GGA r²SCAN took a single point at each one's top, and relaxed the ends of each, with all atoms free in a fixed lattice. It ran a climbing-image nudged elastic band of five inner images on 2 of them, and the one with about the lowest top is given, with a preference for the named bonds and for low ends. That path dipped under an end, so it was run again from the dip. The screened hybrid HSE06 then relaxed that route's ends and band again. The values in the double range-separated hybrid HISS are single points on HSE06's structures. The values in r²SCAN+rVV10 and the GGA RPBE are single points on r²SCAN's structures. The periodic images of each stage's fitted dipole are removed by this study's own model of layered dielectrics. Every functional's start, top and end were solved with a search for lower electronic states. This is one step at one site of one model, and another mechanism can be lower. The energies have no vibrations, tunnelling or temperature.", "known_errors": "Against 10 measured activation energies of H₂'s reaction with dangling bonds and of the H's loss, with zero-point terms, HSE06 was 0.35 eV off on average (16% of their size). That missed our marks, but beat predicting no change between like cases. The others' mean misses were: HISS 0.36 eV (17%), r²SCAN 0.39 eV (18%). At the Si and Ge of a channel, its barriers counted from H₂ in the gas were on average 0.33 eV too low (21%), and its energies to free an H atom 0.48 eV too high (18%). Some of the measured barriers count from H₂ dissolved in the oxide, which could move that first error by 0.1 eV (6%) either way. Those are all in Si, SiGe, SiC or SiO₂, and no other material's, passivant's or step's energy was checked. In 162 cases drawn at random, a wider search from another seed found a top over 0.1 eV lower in r²SCAN for 11, by up to 1.05 eV (65% of its barrier). In 124 cases, VASP's r²SCAN barrier on the same structures differed by 0.01 eV on average (0.9%).", "conventions": "The reaction energy is the end's less the start's. Each is this route's own local minimum, with the reactants or the products side by side, and their lowest form can lie well under it. Atoms keep their numbers in the clean stack, but for added ones and the site's own H, which follow those, and z runs across the layers. Each near atom is given in one periodic image, so a bond may cross the cell's edge. An IAO charge is an atom's charge in our DFT code's intrinsic atomic orbitals.", "bonds_in_HSE06": {"broken": ["Si159–O196", "Cl262–H263"], "formed": ["Si159–Cl262", "O196–H263"]}, "barrier_eV": {"HSE06": 3.04, "HISS": 3.12, "r²SCAN": 2.98, "r²SCAN+rVV10": 2.96, "RPBE": 2.93}, "reverse_barrier_eV": {"HSE06": 2.05, "HISS": 2.17, "r²SCAN": 2.01, "r²SCAN+rVV10": 2.0, "RPBE": 1.76}, "reaction_energy_eV": {"HSE06": 0.99, "HISS": 0.95, "r²SCAN": 0.97, "r²SCAN+rVV10": 0.96, "RPBE": 1.17}, "eV over the neutral site alone and HCl in the gas": {"start": {"HSE06": -0.03, "HISS": -0.07, "r²SCAN": -0.23, "r²SCAN+rVV10": -0.53, "RPBE": 0.39}, "top": {"HSE06": 3.02, "HISS": 3.05, "r²SCAN": 2.75, "r²SCAN+rVV10": 2.43, "RPBE": 3.32}, "end": {"HSE06": 0.96, "HISS": 0.88, "r²SCAN": 0.74, "r²SCAN+rVV10": 0.43, "RPBE": 1.56}}, "agreement_of_the_functionals": {"spread_of_the_barrier": "0.19 eV, or 6% of HSE06's barrier", "all_give_the_reaction_energy_one_sign": true}, "paths": {"HSE06": {"distance_along_it_angstrom": [0.0, 2.68, 5.17, 7.5, 9.59, 11.55, 14.19], "uncorrected_energy_eV": [0.0, 0.7, 1.3, 2.89, 3.04, 3.09, 0.99], "lengths_angstrom": {"Si159–O196": [1.68, 1.65, 1.76, 1.78, 1.79, 2.01, 2.79], "Si159–Cl262": [4.12, 3.66, 4.17, 3.99, 4.04, 3.0, 2.01], "O196–H263": [3.78, 2.92, 1.02, 1.04, 1.04, 0.99, 0.97], "Cl262–H263": [1.31, 2.46, 4.18, 5.03, 5.37, 4.85, 4.18]}}, "r²SCAN": {"distance_along_it_angstrom": [0.0, 2.7, 4.87, 7.16, 9.53, 11.92, 14.63], "uncorrected_energy_eV": [0.0, 0.68, 1.76, 2.62, 2.83, 3.02, 0.97], "lengths_angstrom": {"Si159–O196": [1.68, 1.66, 1.71, 1.78, 1.78, 2.02, 2.79], "Si159–Cl262": [4.13, 3.72, 4.17, 3.97, 4.44, 2.99, 2.02], "O196–H263": [3.76, 2.94, 1.43, 1.06, 1.06, 1.0, 0.98], "Cl262–H263": [1.31, 2.59, 4.04, 4.91, 5.75, 4.85, 4.18]}}}, "hydrogen's_vibrations_in_r²SCAN": {"moving_atoms_with_all_others_held": ["H263"], "harmonic_modes_per_cm": {"start": [506, 685, 2453], "top": [875, 1301, 2958], "end": [677, 1080, 3397]}, "note": "The top's unstable mode needs atoms that are held here, so it isn't among these, and the top's zero-point term keeps a mode too many.", "zero_point_energy_to_add_eV": {"barrier": {"H": 0.092, "D": 0.065}, "reverse_barrier": {"H": -0.001, "D": -0.001}, "reaction_energy": {"H": 0.094, "D": 0.066}}}, "rates": {"about": "Estimates as (kT/h) exp(−barrier/kT), with any zero-point term above, and with no entropy or tunnelling. They are for atoms that already lie as at that end, so the supply of a reactant isn't in them. A barrier under 0.15 eV has none, nor has a path with no top between its ends, or an end that is held or that lies over a dip. The isotope ratio is from the harmonic partition functions of the modes above. An error of 0.1 eV is a factor of 18 at 125 °C, and of 6 at 400 °C.", "forward at 125 °C": {"log10_per_second": {"HSE06": -26.7, "HISS": -27.7, "r²SCAN": -26.0, "r²SCAN+rVV10": -25.7, "RPBE": -25.3}, "spread_in_decades": 2.4, "rate_over_that_with_D_for_every_moving_H": 0.5}, "forward at 400 °C": {"log10_per_second": {"HSE06": -10.3, "HISS": -10.9, "r²SCAN": -9.9, "r²SCAN+rVV10": -9.7, "RPBE": -9.5}, "spread_in_decades": 1.4, "rate_over_that_with_D_for_every_moving_H": 0.7}, "reverse at 125 °C": {"log10_per_second": {"HSE06": -13.0, "HISS": -14.5, "r²SCAN": -12.5, "r²SCAN+rVV10": -12.4, "RPBE": -9.3}, "spread_in_decades": 5.2, "rate_over_that_with_D_for_every_moving_H": 1.1}, "reverse at 400 °C": {"log10_per_second": {"HSE06": -2.2, "HISS": -3.1, "r²SCAN": -1.9, "r²SCAN+rVV10": -1.8, "RPBE": 0.0}, "spread_in_decades": 3.1, "rate_over_that_with_D_for_every_moving_H": 1.1}}, "electrons_in_HSE06": {"gap of orthorhombic Hf₀.₅Zr₀.₅O₂, eV": 5.57, "start": {"iao_charges": {"Cl262": -0.14, "H263": 0.25, "Si159": 1.77, "O196": -0.82}}, "top": {"iao_charges": {"Cl262": -0.69, "H263": 0.37, "Si159": 1.79, "O196": -0.75}, "localised orbitals over the valence edge of orthorhombic Hf₀.₅Zr₀.₅O₂": [{"eV": 2.82, "spin": "both", "filling": 1.0, "largest_shares": {"Cl262": 0.89}}, {"eV": 3.02, "spin": "both", "filling": 1.0, "largest_shares": {"Cl262": 0.86}}]}, "end": {"iao_charges": {"Cl262": -0.26, "H263": 0.39, "Si159": 1.6, "O196": -0.72}, "localised orbitals over the valence edge of orthorhombic Hf₀.₅Zr₀.₅O₂": [{"eV": -0.08, "spin": "both", "filling": 1.0, "largest_shares": {"Cl262": 0.24, "O237": 0.06, "O145": 0.05, "O230": 0.05}}, {"eV": 0.36, "spin": "both", "filling": 1.0, "largest_shares": {"Cl262": 0.6, "O138": 0.13, "O194": 0.12}}]}}, "ends_in_HSE06": {"start": [{"atom": "Cl262", "bonds_angstrom": {"H263": 1.308}}, {"atom": "H263", "bonds_angstrom": {"Cl262": 1.308}}, {"atom": "Si159", "bonds_angstrom": {"O135": 1.59, "O138": 1.619, "O237": 1.62, "O196": 1.678}, "bond_angles_degrees": [94.6, 99.5, 105.1, 114.8, 117.9, 124.0]}, {"atom": "O196", "bonds_angstrom": {"Si159": 1.678, "Hf50": 2.098, "Zr43": 2.103}, "bond_angles_degrees": [95.3, 111.2, 146.6]}], "end": [{"atom": "Cl262", "bonds_angstrom": {"Si159": 2.012}}, {"atom": "H263", "bonds_angstrom": {"O196": 0.971}}, {"atom": "Si159", "bonds_angstrom": {"O135": 1.606, "O237": 1.622, "O138": 1.629, "Cl262": 2.012}, "bond_angles_degrees": [98.7, 105.3, 107.7, 107.9, 111.2, 124.9]}, {"atom": "O196", "bonds_angstrom": {"H263": 0.971, "Hf50": 2.065, "Zr43": 2.089}, "bond_angles_degrees": [100.0, 115.8, 116.4]}]}, "near_atoms_in_HSE06_angstrom": {"start": {"H263": [0.36, 2.87, 2.82], "O196": [-0.77, 0.92, -0.21], "O145": [0.77, -1.46, 0.55], "Si154": [-0.6, -1.38, 1.35], "O237": [-0.87, 0.01, 2.13], "O128": [0.9, -0.59, -1.98], "Si159": [-1.51, 1.23, 1.27], "Zr43": [0.71, 1.5, -1.59], "O242": [-1.88, -1.61, 0.25], "Hf50": [-2.54, 0.36, -1.19], "O205": [0.83, 2.85, 0.1], "O135": [-2.98, 0.97, 0.73], "O105": [-1.04, 0.92, -2.78], "O239": [2.73, 1.08, 1.56], "Si187": [2.32, 2.38, 0.61], "O138": [-1.25, 2.56, 2.15], "O137": [-1.96, 3.35, -0.75], "Hf49": [-0.41, 4.59, -0.75], "Cl262": [1.55, 3.4, 2.97], "Si176": [-1.93, 4.06, 2.11], "O199": [3.52, 3.4, 0.5], "O229": [-1.08, 4.97, 1.11], "O244": [-3.48, 3.82, 1.77], "O194": [-4.28, 0.11, 4.03], "O256": [-1.98, 4.65, 3.63], "O218": [4.07, 4.26, 4.44], "O224": [-3.11, -0.58, 6.31], "O215": [-2.47, 1.98, 6.67]}, "top, those over 0.1 Å from the start": {"H263": [0.0, 0.0, 0.0], "O196": [-0.56, 0.81, -0.14], "O145": [0.68, -1.5, 0.39], "Si154": [-0.61, -1.58, 1.35], "O237": [-0.67, -0.17, 2.1], "O128": [0.97, -0.49, -2.0], "Si159": [-1.45, 1.12, 1.63], "Zr43": [0.77, 1.63, -1.7], "Hf50": [-2.49, 0.42, -1.12], "O135": [-2.81, 0.9, 0.85], "O239": [2.67, 1.16, 1.52], "Si187": [2.35, 2.4, 0.49], "O138": [-1.09, 2.57, 2.17], "O137": [-1.88, 3.24, -0.81], "Cl262": [-1.43, 0.62, 4.59], "Si176": [-1.86, 4.01, 2.17], "O244": [-3.41, 3.75, 1.76], "O194": [-4.39, 0.03, 3.97], "O224": [-3.43, -0.58, 6.47], "O215": [-2.74, 2.1, 6.76]}, "end, those over 0.1 Å from the start": {"H263": [-0.52, 1.62, 0.34], "O196": [-0.58, 0.89, -0.31], "Si154": [-0.55, -1.27, 1.34], "O237": [-0.72, 0.08, 2.18], "O128": [0.97, -0.54, -2.05], "Si159": [-1.83, 1.27, 2.16], "Zr43": [0.79, 1.56, -1.73], "O242": [-1.85, -1.5, 0.27], "Hf50": [-2.47, 0.45, -1.02], "O205": [0.88, 2.92, 0.0], "O135": [-2.84, 0.97, 0.95], "O239": [2.67, 1.21, 1.51], "Si187": [2.36, 2.43, 0.46], "O138": [-1.05, 2.68, 1.95], "O137": [-1.88, 3.35, -0.81], "Hf49": [-0.36, 4.66, -0.83], "Cl262": [-2.38, 1.51, 4.08], "Si176": [-1.79, 4.13, 2.03], "O229": [-1.03, 5.1, 1.01], "O244": [-3.37, 3.84, 1.74], "O194": [-4.53, -0.2, 3.98], "O256": [-1.86, 4.72, 3.56], "O218": [4.11, 4.17, 4.46], "O224": [-3.3, -0.57, 6.36], "O215": [-2.63, 1.98, 6.77]}}, "other_routes_in_r²SCAN": ["Its top lies 2.03 eV under the given one's, and in it O147–Si187 also breaks, Si187–O196 also breaks, Si159–O196 doesn't change as named, Si187–O205 also forms, Si187–Cl262 also forms and Si159–Cl262 doesn't change as named."], "run_times": ["r²SCAN relaxation in our DFT code (261 atoms): 148 s on 16 vCPUs (AMD EPYC).", "r²SCAN single point with a search for lower states in our DFT code, 3 runs (261 to 263 atoms): 239 to 735 s each on 16 vCPUs (AMD EPYC, AMD EPYC 9755).", "sketches of the reaction's routes from a model of springs: 5 s on 2 vCPUs (AMD EPYC).", "searches for saddles and their ends with a learned potential, and not DFT (263 atoms): 110 s on one shared H100.", "r²SCAN single point in our DFT code, 3 runs (263 atoms): 83 to 248 s each on 16 vCPUs (Intel Xeon).", "r²SCAN relaxation of a reaction's end in our DFT code, 8 runs (263 atoms): 221 to 646 s each on 16 vCPUs (AMD EPYC, Intel Xeon).", "search of the reaction's routes with the learned potential PET-MAD (263 atoms): 729 s on 16 vCPUs (Intel Xeon).", "r²SCAN elastic band in our DFT code, 3 runs (263 atoms): 2,458 to 2,961 s each on 16 vCPUs (AMD EPYC).", "r²SCAN single point with a search for lower states in our DFT code (263 atoms): 17 s on one H100.", "HSE06 relaxation in our DFT code (261 atoms): 552 s on 16 vCPUs (AMD EPYC).", "HSE06 single point with a search for lower states in our DFT code (261 atoms): 51 s on one H200.", "HSE06 relaxation of a reaction's end in our DFT code, 2 runs (263 atoms): 19 to 20 s each on one H100.", "HSE06 elastic band in our DFT code (263 atoms): 205 s on one H100.", "HSE06 single point with a search for lower states in our DFT code, 3 runs (263 atoms): 56 to 57 s each on one H100.", "HISS single point with a search for lower states in our DFT code, 4 runs (261 to 263 atoms): 72 to 77 s each on one H100.", "RPBE single point with a search for lower states in our DFT code, 4 runs (261 to 263 atoms): 112 to 310 s each on 16 vCPUs (AMD EPYC, Intel Xeon).", "r²SCAN+rVV10 single point with a search for lower states in our DFT code, 4 runs (261 to 263 atoms): 173 to 335 s each on 16 vCPUs (AMD EPYC, Intel Xeon).", "r²SCAN displacements of hydrogen in our DFT code, 3 runs (263 atoms): 273 to 498 s each on 16 vCPUs (AMD EPYC, Intel Xeon, Intel Xeon 6975P-C)."]}